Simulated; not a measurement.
{"formula": "CsLuS2", "space_group": "R-3m", "property": "band gap", "method": {"name": "HSE06, without phonons or spin–orbit coupling, but for the values that name the coupling", "program": "dft", "known_error": "In our tests on 150 semiconductors to which it gave 1 to 4 eV, HSE06 missed the measured gap by 0.3 eV on average, and was up to about 1 eV too narrow in ionic ones."}, "notes": ["In our tests on 16 gaps under 4 eV, HSE06 with the coupling was 0.2 eV narrower than measured on average, and it can be 1 eV narrower in an ionic crystal.", "Coordinates of k are in the reciprocal axes of the conventional cell."], "structure": {"cell": {"a": 3.97, "c": 23.994}, "sites": [["Cs", "3a", 0, 0, 0], ["Lu", "3b", 0, 0, 0.5], ["S", "6c", 0, 0, 0.2267]], "relaxed_in": "r²SCAN+rVV10", "starting_structure": "a calculated one from the Materials Project"}, "values": {"band_gap_eV": 2.96, "gap_type": "indirect", "valence_top_at": "Γ", "conduction_bottom_at": "zone-boundary point k = (0, 0.5, 1)", "least_direct_gap_eV": 3.75, "least_direct_gap_at": "zone-boundary point k = (0, 0.5, 1)", "band_gap_with_spin_orbit_eV": 2.9}, "ground_state": {"method": "r²SCAN+rVV10", "program": "dft", "energy_above_hull_meV_per_atom": 0, "band_gap_eV": 2.33, "magnetic_order": "none"}, "notes_on_the_results": {"notes": ["The gap with spin–orbit coupling is HSE06's, less the 0.06 eV that the coupling takes from the gap in r²SCAN on this structure."]}, "run_times": {"this_property": ["HSE06 single point with band energies (4 atoms, 100 k-points, bands at 1 k-point): 10 s on 16 vCPUs (AMD EPYC).", "r²SCAN single point, 2 runs (4 atoms): 7 s (100 k-points) and 7 s (432 k-points) on 4 vCPUs (AMD EPYC).", "r²SCAN single point with band energies, 2 runs (4 atoms, 100 k-points): 5 s (bands at 13 k-points) and 7 s (bands at 60 k-points) on 4 vCPUs (AMD EPYC).", "r²SCAN+SOC single point with band energies (4 atoms, 100 k-points, with a search for the band edges over many further k-points): 7 s on 16 vCPUs (AMD EPYC).", "Together these used 6.3 vCPU-minutes.", "Of these, the runs added for a study of the band edges with spin–orbit coupling (methods run: r²SCAN, r²SCAN+SOC) used 3.6 vCPU-minutes.", "A calculation may also rest on runs that weren't added for it."]}}